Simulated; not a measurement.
{"title": "Infrared bands before and after a step. SiH₂(g) + H* → SiH₃*, at a surface Si atom at a step's edge on H-covered 4H-SiC(000-1) with bilayer steps", "sort": "insertion in a surface bond", "process": "epitaxy on 4H-SiC from the vapour, or its doping, pretreatment or contamination", "equation": "SiH₂(g) + H* → SiH₃*", "surface": "H-covered 4H-SiC(000-1) with bilayer steps: the face that ends in C, with a strip of the top bilayer, four zigzag chains wide, that runs along ⟨11-20⟩ and repeats every eight. The slab is two atomic layers thinner between the strips. The site is at the edge that ends in atoms with one dangling bond each. At the other edge, a top atom of Si is bonded to the lower terrace, and one of C bears two H. The terraces are far narrower than an off-axis wafer's, and only one of the polytype's two sorts of bilayer is on top. Each dangling bond bears H. The site is a surface Si atom at a step's edge. In the equation, * marks a group on the surface.", "molecules": ["silylene"], "series": [{"series": "insertion in a surface bond, as the face changes (reaction: SiH₂(g) + H* → SiH₃*; crystal: 4H-SiC; cover of the other sites: H)", "what_changes": "the face", "here": "(000-1) with bilayer steps, at a surface Si atom at a step's edge"}, {"series": "insertion in a surface bond, as the reaction changes (crystal: 4H-SiC; face: (000-1) with bilayer steps; cover of the other sites: H; at a surface Si atom at a step's edge)", "what_changes": "the reaction", "here": "SiH₂(g) + H* → SiH₃*"}], "method": {"structures": "The slab has 6 atomic layers, and was built at the bulk's r²SCAN+rVV10 lattice constants. Its lowest two layers are held, as is the underside's ending of H. The top's reconstruction and cover were chosen, and weren't tested against others. A learned potential (or in a few steps a rule) proposed the step's product, and r²SCAN+rVV10 in our DFT code relaxed it and the surface before the step. Lower forms may exist. The periodic cell is 12.30 by 21.30 Å at 90°, with about 10 Å of vacuum along z. For this record each method relaxed all but the 96 held atoms again, in that same cell, by our quasi-Newton optimiser on VASP's forces, to 0.015 eV/Å unless a doubt says otherwise.", "dft": "Plane-wave PAW DFT in VASP 6.6.1, with a cutoff of 520 eV, the single k-point (0.25, 0.25), Gaussian smearing of 0.02 eV, a dipole correction, and no spin unless a note says so. A value is r²SCAN+rVV10's unless it names another method.", "vibrations": "Each method's force constants are from central differences of its forces, at ±0.03 Å, or ±0.015 Å for an H on C, N, O, F or another H. Only the atoms whose positions are listed move: the added and the reacting groups, some other groups whose bond to H the step stretches, shortens or turns, and some of the atoms that hold them. The others are held in place, and atoms that a translation of the slab relates share their constants.", "bands": "A band gathers nearby modes with one assignment, and gives their summed intensity and their mean wavenumber, weighted by the intensities of r²SCAN+rVV10's modes. Another method's modes, and those with every moving H replaced by D, are matched by overlap, and left out where that is poor. Modes under 300 cm⁻¹ aren't given, nor the slab's own, nor most that are dark because like groups move out of phase. A band's coupling is the kinetic energy that the held neighbours would have as free masses, as a share of its own. It's stated from 4%, where the band is less sure, and the band is left out from 8%, or from 30% for a ligand's own motion. Some that are given still lie among the slab's own phonons, and would mix with them.", "assignments": "Our code makes the assignments, by each bond's share of the potential energy and the bends' kinetic energies. Shares are rough for bends, and for bonds in a ring or a bridge, so a name with a share under half is unsure too. “On” lists a group's bonded neighbours, and a dash says nothing of a bond's order. Symmetric and antisymmetric compare a bridge's bonds to like atoms, and otherwise the like bonds of the atom that is named first. A force constant is the Cartesian one between the bond's two atoms, along the bond, and not a valence one.", "intensities": "An intensity is the usual double-harmonic one, per mole of cells, for only the named directions of the field. The normal one is from the slope of the whole cell's dipole, so it includes the slab's screening, and is that for a field in the vacuum. That slope is found from the forces in fields of ±0.1 V/Å. The in-plane one sums both directions, from PBEsol's Born charges by perturbation theory, with no dipole correction. These are rough on so few k-points, and what their sum misses zero by is taken off the slab's own heavy atoms. ", "anharmonicity": "“With anharmonicity” is an estimate for stretches of H, which takes each bond as a Morse oscillator whose exponent is from DFT's forces at ±0.06 Å, with one exponent for all of a carbon's H. It's rough for hydrogen-bonded groups."}, "known_errors": ["Against 31 measured bands of groups on semiconductors, r²SCAN+rVV10's wavenumbers (with anharmonicity for stretches of H, and otherwise harmonic) are a median 0.6% off, or 12 cm⁻¹, with 12 too high. 30 are within 6%, and the worst is 7% off. Of 23 differences of 20 cm⁻¹ or more between like bands, 23 have the right sign, and their median error is 30%. That passed our marks, which were a median of 2.5%, nine in ten within 6%, four signs in five, and differences to 50%.", "Intensities weren't checked on surfaces. In 21 measured bands of 8 small gases, r²SCAN+rVV10's are a median 18% off, and lie between 0.7 and 1.6 times the measured ones, which are themselves unsure by 10 to 20%.", "On 10 structures, letting one more shell of atoms move moved the bands above 1200 cm⁻¹ by a median of under 0.1% (at most 0.9%), and moved or split the lower ones by a median 0.7% (at most 7.4%). The former's intensities of over 10 km/mol changed by a median of under 1% (at most 87%).", "On 10 structures, a cutoff of 800 eV with finer grids (or on a metal a finer k-mesh and semicore shells) moved the bands above 1200 cm⁻¹ by a median 0.4% (at most 0.9%), and moved or split the lower ones by a median 0.2% (at most 2.1%). The former's intensities of over 10 km/mol changed by a median 3% (at most 25%).", "Wavenumbers are unscaled, and are for this one structure at rest, with its periodic images moving in phase. Overtones, Fermi resonances, line widths, temperature, other conformers and sites, and coupling to groups that are held are all left out."], "before_the_step": {"moving_atoms": "SiH", "modes_given": "3 of 6", "bands": [{"assignment": "Si–H stretch of SiH on three C", "at": "Si19", "modes": 1, "harmonic_per_cm": {"r²SCAN+rVV10": 2132, "rev-vdW-DF2": 2065, "PBEsol": 2061}, "with_anharmonicity_per_cm": 2052, "harmonic_with_D_per_cm": 1533, "bond_Å": {"r²SCAN+rVV10": 1.496, "rev-vdW-DF2": 1.508, "PBEsol": 1.512}, "force_constant_eV_per_Å2": 14.9}, {"assignment": "bend of SiH on three C", "at": "Si19", "coupling_percent": 6, "modes": 2, "harmonic_per_cm": {"r²SCAN+rVV10": 816, "rev-vdW-DF2": 785, "PBEsol": 764}, "harmonic_with_D_per_cm": 614}], "agreement": "rev-vdW-DF2's wavenumbers lie a mean 3.5% below r²SCAN+rVV10's. PBEsol's wavenumbers lie a mean 4.9% below r²SCAN+rVV10's.", "positions_Å": "Si19 6.15 8.87 11.26; H231 6.15 7.47 11.79"}, "after_the_step": {"moving_atoms": "Si₂H₃", "modes_given": "6 of 15", "bands": [{"assignment": "Si–H stretch of SiH₃ on Si", "at": "Si233", "modes": 3, "harmonic_per_cm": {"r²SCAN+rVV10": 2189, "rev-vdW-DF2": 2121, "PBEsol": 2120}, "range_per_cm": [2177, 2198], "by_field_per_cm": {"normal": 2181, "in_plane": 2190}, "with_anharmonicity_per_cm": 2112, "harmonic_with_D_per_cm": 1575, "bond_Å": {"r²SCAN+rVV10": 1.49, "rev-vdW-DF2": 1.5, "PBEsol": 1.504}, "force_constant_eV_per_Å2": 16.2}, {"assignment": "antisymmetric deformation of SiH₃ on Si", "at": "Si233", "modes": 2, "harmonic_per_cm": {"r²SCAN+rVV10": 948, "rev-vdW-DF2": 913, "PBEsol": 893}, "harmonic_with_D_per_cm": 679}, {"assignment": "umbrella of SiH₃ on Si", "at": "Si233", "modes": 1, "harmonic_per_cm": {"r²SCAN+rVV10": 889, "rev-vdW-DF2": 860, "PBEsol": 831}, "harmonic_with_D_per_cm": 663}], "strongest_left_out_for_their_coupling": ["Si–Si stretch of SiH₃ on Si", "rock of SiH₃ on Si"], "positions_Å": "Si19 6.15 8.86 11.30; H231 6.06 5.53 12.02; Si233 6.15 6.88 12.64; H234 5.00 6.99 13.58; H235 7.38 6.88 13.48"}, "difference_spectrum": {"about": "r²SCAN+rVV10's harmonic spectrum of the moving groups alone, after the step less before, for a field along the normal, with Gaussian lines 20 cm⁻¹ wide at half height. These are its largest peaks above 1020 cm⁻¹ that come from the bands given, each as the km/mol of one line of the same height. A band that only shifts makes a loss beside a gain, though one of the two can be too low or too weak to be listed. Gases aren't included. Nor are any groups that were held, whose intensities can change by as much or more, as an adsorbate screens or turns them.", "peaks": [{"per_cm": 2178, "mostly": "Si–H stretch of SiH₃ on Si"}, {"per_cm": 2132, "mostly": "Si–H stretch of SiH on three C"}], "held_groups": "By PBEsol's forces in fields of ±0.1 V/Å, and with each bond as a local mode, the held bonds' stretches' summed normal intensity goes from 31 to 27 km/mol for 36 C–H and from 18 to 13 km/mol for 3 Si–H."}, "notes": ["Every method's normal intensities before the step are multiplied by 1.09, a factor from the cell's shape and PBEsol's permittivity, since the dipole correction is too strong in so wide a cell.", "Every method's normal intensities after the step are multiplied by 1.07, a factor from the cell's shape and PBEsol's permittivity, since the dipole correction is too strong in so wide a cell."], "run_times": ["r²SCAN+rVV10 relaxation in VASP, after a rough warm-up in PBEsol, 2 runs (232 to 235 atoms): 1,212 to 1,548 s each on 32 vCPUs (AMD EPYC).", "r²SCAN+rVV10 force constants and dipole derivatives by finite differences in VASP, after a rough warm-up in PBEsol, 3 runs (232 to 235 atoms): 3,592 to 15,787 s each on 32 vCPUs (AMD EPYC, Intel Xeon).", "r²SCAN+rVV10 forces in two fields along the normal in VASP, after a rough warm-up in PBEsol, 2 runs (232 to 235 atoms): 1,712 to 1,939 s each on 32 vCPUs (AMD EPYC, Intel Xeon).", "rev-vdW-DF2 relaxation in VASP, after a rough warm-up in PBEsol (232 atoms): 949 s on 16 vCPUs (AMD EPYC).", "rev-vdW-DF2 force constants and dipole derivatives by finite differences in VASP, after a rough warm-up in PBEsol (232 atoms): 4,542 s on 16 vCPUs (AMD EPYC).", "rev-vdW-DF2 forces in two fields along the normal in VASP, after a rough warm-up in PBEsol (232 atoms): 1,478 s on 16 vCPUs (AMD EPYC).", "PBEsol relaxation in VASP, after a rough warm-up in PBEsol, 2 runs (232 to 235 atoms): 1,367 to 1,587 s each on 16 vCPUs (AMD EPYC, Intel Xeon).", "PBEsol force constants and dipole derivatives by finite differences in VASP, after a rough warm-up in PBEsol, 2 runs (232 to 235 atoms): 3,284 to 7,183 s each on 16 vCPUs (AMD EPYC).", "PBEsol Born charges by perturbation theory in VASP, after a rough warm-up in PBEsol, 2 runs (232 to 235 atoms): 4,193 to 7,254 s each on 16 vCPUs (AMD EPYC, Intel Xeon).", "PBEsol forces in two fields along the normal in VASP, after a rough warm-up in PBEsol, 2 runs (232 to 235 atoms): 822 to 1,481 s each on 16 vCPUs (AMD EPYC).", "rev-vdW-DF2 relaxation in VASP, after a rough warm-up in PBEsol (235 atoms): 817 s on 32 vCPUs (AMD EPYC).", "rev-vdW-DF2 force constants and dipole derivatives by finite differences in VASP, after a rough warm-up in PBEsol (235 atoms): 6,016 s on 32 vCPUs (AMD EPYC).", "rev-vdW-DF2 forces in two fields along the normal in VASP, after a rough warm-up in PBEsol (235 atoms): 1,356 s on 32 vCPUs (AMD EPYC)."]}